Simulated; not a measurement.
{"formula": "RhPd2Ag", "space_group": "R-3m", "property": "electric field gradients and quadrupole couplings", "method": {"name": "r²SCAN", "program": "our DFT code", "known_error": "In our tests on 74 crystals, none a known magnet or with a U, 83 quadrupole couplings lay typically 10% from the measured ones, but small ones can be far off, and in four salts with nearly degenerate d orbitals Fe's Mössbauer splittings were mostly 1.6 to 3 times too large."}, "notes": ["The gradients are for atoms at rest. Vzz is the tensor's principal value of largest size. A coupling is the size of eQVzz/h, for the isotope's tabulated quadrupole moment Q (Stone, IAEA, INDC(NDS)-0833, 2021).", "The gradient at Pd is what is left of large parts that cancel. In our repeats of gradients over 0.3 × 10²¹ V/m² that passed our other checks, our DFT code's and VASP's sizes differed by over a quarter at 3 of 36 sites of Pd and 12 of 55 of Pt.", "The gradients are those of the magnetic state, whose order, uneven filling of the orbitals or slight distortion can give a site a gradient or an asymmetry that the structure's symmetry forbids. Where it makes a site's atoms differ, the largest is given. An NQR line leaves out the hyperfine field of that order, which would split it.", "The remaining notes are on the crystal's structure and ground state.", "r²SCAN can give a metal moments that are too large, or that the real one lacks, and can choose the wrong order."], "caution": "Some of these results are doubtful; see the notes after them.", "structure": {"cell": {"a": 2.777, "c": 27.367}, "sites": [["Rh", "3a", 0, 0, 0], ["Pd", "6c", 0, 0, 0.2526], ["Ag", "3b", 0, 0, 0.5]], "relaxed_in": "r²SCAN", "starting_structure": "a calculated one from the Alexandria database"}, "values": {"sites": {"Rh": {"Vzz_1e21_V_per_m2": 0.62, "asymmetry": 0.0}, "Pd": {"Vzz_1e21_V_per_m2": 1.27, "asymmetry": 0.0, "Vzz_axis": "along c", "isotope": "105Pd", "quadrupole_coupling_size_MHz": 20.3, "highest_NQR_line_MHz": 6.1}, "Ag": {"Vzz_1e21_V_per_m2": -1.48, "asymmetry": 0.0}}}, "ground_state": {"method": "r²SCAN", "program": "our DFT code", "energy_above_hull_meV_per_atom": 78, "magnetic_order": "ferromagnetic"}, "notes_on_the_results": {"notes": ["By Löwdin's projections, Pd's d orbitals hold 9.32 electrons, and dxy + dx²−y² − (dxz + dyz)/2 − dz² is −0.01, with z along the axis of Vzz. These counts move charge from anions to cations, so they compare only between sites with like neighbours, and to about 0.03 electron. A positive imbalance makes Vzz more positive, but uneven p orbitals, which aren't counted, often outweigh it.", "At Rh and Ag, a coarser mesh of k-points may change the gradient by up to a quarter, or by 0.04 × 10²¹ V/m² where it is small.", "The remaining notes are on the crystal's structure and ground state.", "The ground state leaves out spin–orbit coupling, which is strong on Rh, and can change or remove the moments, and with them the order and any gap."]}, "run_times": {"this_property": ["Our DFT code, r²SCAN single point with electric field gradients, 2 runs (4 atoms, spin-polarised): 88 s (6,912 k-points) and 2.7 min (16,000 k-points) on 16 vCPUs (Intel Xeon).", "Our DFT code, r²SCAN single point (4 atoms, 3,456 k-points, spin-polarised): 2.5 min on 4 vCPUs (Intel Xeon).", "Together these used 76 vCPU-minutes."]}}